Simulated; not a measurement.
{"property": "hyperfine couplings of a paramagnetic defect, as ESR and ENDOR would see them", "host": "wurtzite AlN", "formula": "AlN", "defect": "a vacancy of Al next to a vacancy of N", "symbol": "v_Al–v_N", "charge": -1, "spin_S": "1/2", "method": "Every coupling is calculated by DFT, and not measured, in the plane-wave PAW program VASP 6.6.1 (a patched build), with the tensors as in Szász, Hornos, Marsman and Gali (Phys. Rev. B 88, 075202). Each is under its method's name: the screened hybrid HSE06; DD-PBE0, an unscreened hybrid with a share of 1/ε∞ = 0.236 of exact exchange (with ε∞ from r²SCAN in our DFT code); the meta-GGA r²SCAN; or the GGA PBEsol. With less exact exchange a trapped carrier tends to spread further. The cell has 160 sites, on r²SCAN's lattice from our DFT code, with the Γ point alone, a cutoff of 400 eV and the PAW files Al_GW and N. The starting structure and the spin came from an earlier search over sites, shapes and spins, in r²SCAN and HSE06 in our DFT code. HSE06 relaxed it at that spin, aiming at forces under 0.05 eV/Å. Each method was then made self-consistent at that one structure and spin, from HSE06's orbitals. To show the one k-point's error, which is probably smaller in the hybrids, PBEsol was also run on a 2×2×2 Monkhorst–Pack mesh. The contact term includes VASP's perturbative term for the core's polarisation at N, which VASP finds with a GGA's potential in every method. It leaves out the frozen core's polarisation at Al. The calculation is scalar-relativistic, with no spin–orbit coupling, and so has no g shift and no orbital term. It has no vibrations either. Nuclear spins, moments and abundances are from EasySpin's table, after Stone (IAEA INDC(NDS)-0658 and 0650).", "lab_check": "For nuclei other than transition-metal guests' own, the method passed its check against 73 measured couplings of 45 centres: HSE06's median error in a coupling's size was 7%, with 65 within 30%. DD-PBE0's was 7%, r²SCAN's 10% and PBEsol's 19%. HSE06's median error in 16 measured quadrupole couplings' sizes was 8%, and 58 of 71 centres had the point group of their source's model. Signs weren't checked, and many of the measured values were read from abstracts or from others' tables. Another 8 measured centres have no finished calculation.", "known_error": "In tests in HSE06 on a few centres, the largest coupling of the atom with the most spin changed by up to 7% in a cell twice as large (5 centres, in SiC, AlN, Si₃N₄ and HfO₂), by up to 3% with a higher cutoff and finer grids (9 centres), and by under 1% when relaxed further (10). In the first two of those tests, weaker couplings changed by up to 11% and 6%. All of those were at the Γ point. For five more centres in smaller cells of InGaZnO₄, In₂O₃ and ZnO, three of them at a mean-value point, the higher cutoff and finer grids changed none by over 4%. In narrower gaps the spin reaches further, and the errors are larger: for Se⁺ in Si, in PBEsol, 512 sites on a mesh changed the nearest Si's coupling by about 20%, and a weaker one by over a factor of two. Each PAW file was tested on a few small radicals or free ions, against all-electron X2C in PySCF in the same functional, with the coupling's operator by our own code. Each isotope below has VASP's error in a for the worst test with s-like spin, and for the worst with pure p or d spin, whose a comes from polarisation alone, where there was such a test. Those errors are percentages of the all-electron HSE06 value, and a positive one lies on the side away from zero. With p or d spin, much of r²SCAN's and PBEsol's difference from HSE06 in a is this error in the core's treatment, so b and the atoms' spins compare the functionals more fairly. The field gradients weren't tested in that way. Quadrupole couplings of B, Zn, Ga, Ge and In may be somewhat off. Searching 61 defects again, with three times the random moves, found a lower state at 7 of their 183 stable charges (4%).", "definitions": "Couplings are for H = S·A·I, with the state's whole spin S, and include the sign of the isotope's magnetic moment. The isotropic part a is the contact term. The axial part b is half of the dipolar principal value of largest size, so an axial tensor has a + 2b along its axis and a − b across it. At g = 2, 28.0 MHz splits a line by 1 mT. Vzz is the electric field gradient's principal value of largest size, and η is |Vxx − Vyy|/|Vzz|. In the methods other than HSE06, b and Vzz are from the principal values whose axes lie nearest to HSE06's. An atom's spin is the net spin, in electrons, of all the space that is nearer to it than to any other atom, so a vacancy's is shared among its neighbours. The parts by angular momentum are those within its PAW sphere, which misses much of a diffuse orbital and can take in some of a neighbour's. Places are in Å from the defect's middle. They and the axes are in the Cartesian frame of the primitive cell below. A small v is a vacancy.", "notes": ["The quadrupole coupling of Al may be somewhat too small, through its PAW file."], "structure_in_HSE06": {"in_words": "A 4-fold site of N is empty. A 4-fold site of Al is empty. The two empty sites are 1.89 Å apart.", "atoms_as_element_x_y_z_spin": ["Al -0.77 -2.36 0.33 0.26", "Al -2.42 0.52 0.34 0.26", "N 0.76 2.41 -0.34 0.01", "N 2.47 -0.55 -0.34 0.01", "Al -0.75 -0.44 -2.43 0.18", "N 0.76 0.44 2.50 0.01"]}, "spin_on_all_atoms_by_element": {"HSE06": {"Al": 0.73, "N": 0.27}, "DD-PBE0": {"Al": 0.72, "N": 0.28}, "r²SCAN": {"Al": 0.71, "N": 0.29}, "PBEsol": {"Al": 0.7, "N": 0.3}, "PBEsol on the mesh": {"Al": 0.69, "N": 0.31}}, "isotopes": {"²⁷Al": {"I": "5/2", "γ/2π_MHz/T": 11.103, "Q_barn": 0.1466, "natural_abundance_percent": 100.0, "tests_on_radicals": {"with s-like spin": {"all_electron_a_in_HSE06_MHz": 640, "VASP's_error_percent": {"HSE06": -1, "r²SCAN": -5, "PBEsol": 0}}, "with pure p spin": {"all_electron_a_in_HSE06_MHz": -118, "VASP's_error_percent": {"HSE06": 4, "r²SCAN": 11, "PBEsol": -4}}, "VASP's_error_in_b_in_HSE06_percent": 0}}, "¹⁴N": {"I": "1", "γ/2π_MHz/T": 3.078, "Q_barn": 0.02044, "natural_abundance_percent": 99.632, "tests_on_radicals": {"with s-like spin": {"all_electron_a_in_HSE06_MHz": 127, "VASP's_error_percent": {"HSE06": 2, "r²SCAN": 13, "PBEsol": 5}}, "with pure p spin": {"all_electron_a_in_HSE06_MHz": 26.2, "VASP's_error_percent": {"HSE06": 6, "r²SCAN": 67, "PBEsol": 22}}, "VASP's_error_in_b_in_HSE06_percent": 3}}}, "about_the_shells": "No symmetry was imposed on the runs. The approximate point group has those of the crystal's operations that keep the nearby atoms within 0.07 Å (0.2 Å in a flexible network, if its bonds match), and the main spins and their couplings within 15%, in HSE06 or on a mesh if one was run. Spins and tensors are averaged over it, since the supercell and its k-point often have less symmetry than the defect. Where they split like nuclei by more than that, the group found is too low. A shell is the nuclei of one element that lie about as far from the defect's middle and whose principal values match within about 5% of the largest, by symmetry or by chance. Its values are their mean, and its place, neighbours and axis are those of one of them. Only the defect's own atoms, those with the most spin and the most strongly coupled are given, and none that lies nearly as close to the defect's image in the next cell. The values are for one frozen structure, whose spin can be gathered on fewer atoms than ESR finds. A real centre that hops or tunnels between like distortions shows their average, and one on another of the host's sites may differ.", "approximate_point_group": "Cs", "shells": [{"nucleus": "²⁷Al", "count": 2, "role": "the one with the most spin in HSE06", "place_Å": "-2.42 0.52 0.34", "neighbours": "3 N at 1.84 to 1.85 Å", "spin_on_each_atom": {"HSE06": 0.255, "DD-PBE0": 0.254, "r²SCAN": 0.25, "PBEsol": 0.24, "PBEsol on the mesh": 0.238}, "spin_in_its_sphere_in_HSE06": {"s": 0.013, "p": 0.037, "d": 0.008}, "isotropic_a_MHz": {"HSE06": 108, "DD-PBE0": 107, "r²SCAN": 124, "PBEsol": 119, "PBEsol on the mesh": 112}, "axial_b_MHz": {"HSE06": 16.5, "DD-PBE0": 16.4, "r²SCAN": 16.3, "PBEsol": 15.8, "PBEsol on the mesh": 15.8}, "principal_values_in_HSE06_MHz": [141, 91.7, 91.1], "axis_of_b_in_HSE06": "0.78 -0.52 -0.36", "quadrupole_coupling_eQVzz/h_MHz": {"HSE06": 20.3, "DD-PBE0": 20.3, "r²SCAN": 19.1, "PBEsol": 19.4, "PBEsol on the mesh": 19.2}, "η_in_HSE06": 0.12}, {"nucleus": "²⁷Al", "count": 1, "place_Å": "-0.75 -0.44 -2.43", "from_the_nearest_atom_with_the_most_spin_Å": 3.37, "neighbours": "3 N at 1.82 to 1.84 Å", "spin_on_each_atom": {"HSE06": 0.177, "DD-PBE0": 0.177, "r²SCAN": 0.172, "PBEsol": 0.172, "PBEsol on the mesh": 0.171}, "spin_in_its_sphere_in_HSE06": {"s": 0.003, "p": 0.022, "d": 0.007}, "isotropic_a_MHz": {"HSE06": 25.8, "DD-PBE0": 25.5, "r²SCAN": 36.0, "PBEsol": 38.2, "PBEsol on the mesh": 37.2}, "axial_b_MHz": {"HSE06": 10.2, "DD-PBE0": 10.2, "r²SCAN": 10.2, "PBEsol": 10.2, "PBEsol on the mesh": 10.4}, "principal_values_in_HSE06_MHz": [46.3, 15.7, 15.5], "axis_of_b_in_HSE06": "-0.03 -0.02 1.00", "quadrupole_coupling_eQVzz/h_MHz": {"HSE06": 25.8, "DD-PBE0": 25.7, "r²SCAN": 24.4, "PBEsol": 24.5, "PBEsol on the mesh": 24.4}, "η_in_HSE06": 0.14}, {"nucleus": "²⁷Al", "count": 2, "place_Å": "-5.45 0.46 0.30", "from_the_nearest_atom_with_the_most_spin_Å": 3.03, "neighbours": "4 N at 1.85 to 1.91 Å", "spin_on_each_atom": {"HSE06": 0.005, "DD-PBE0": 0.005, "r²SCAN": 0.005, "PBEsol": 0.005, "PBEsol on the mesh": 0.005}, "spin_in_its_sphere_in_HSE06": {"s": 0.001, "p": 0.002, "d": 0.001}, "isotropic_a_MHz": {"PBEsol": 12.5, "PBEsol on the mesh": 8.34}, "axial_b_MHz": {"HSE06": 0.94, "DD-PBE0": 0.94, "r²SCAN": 1.0, "PBEsol": 0.93, "PBEsol on the mesh": 0.96}, "principal_values_in_HSE06_MHz": [12.9, 10.1, 10.1], "axis_of_b_in_HSE06": "0.72 -0.57 -0.40", "quadrupole_coupling_eQVzz/h_MHz": {"HSE06": -3.4, "DD-PBE0": -3.4, "r²SCAN": -3.31, "PBEsol": -3.31, "PBEsol on the mesh": -3.23}, "η_in_HSE06": 0.75}, {"nucleus": "¹⁴N", "count": 2, "place_Å": "-3.87 -0.45 -0.30", "from_the_nearest_atom_with_the_most_spin_Å": 1.85, "neighbours": "4 Al at 1.85 to 1.91 Å", "spin_on_each_atom": {"HSE06": 0.036, "DD-PBE0": 0.036, "r²SCAN": 0.036, "PBEsol": 0.036, "PBEsol on the mesh": 0.037}, "spin_in_its_sphere_in_HSE06": {"s": 0.003, "p": 0.021}, "isotropic_a_MHz": {"HSE06": 7.43, "DD-PBE0": 7.39, "r²SCAN": 8.39, "PBEsol": 6.49, "PBEsol on the mesh": 5.18}, "core's_part_of_a_in_HSE06_MHz": -1.55, "axial_b_MHz": {"HSE06": 1.77, "DD-PBE0": 1.78, "r²SCAN": 1.89, "PBEsol": 1.7, "PBEsol on the mesh": 1.84}, "principal_values_in_HSE06_MHz": [11.0, 5.68, 5.64], "axis_of_b_in_HSE06": "1.00 -0.08 0.04", "quadrupole_coupling_eQVzz/h_MHz": {"HSE06": 0.33, "DD-PBE0": 0.33, "r²SCAN": 0.34, "PBEsol": 0.32, "PBEsol on the mesh": 0.3}, "η_in_HSE06": 0.43}, {"nucleus": "¹⁴N", "count": 2, "place_Å": "-2.33 0.45 -2.78", "from_the_nearest_atom_with_the_most_spin_Å": 3.13, "neighbours": "4 Al at 1.84 to 1.93 Å", "spin_on_each_atom": {"HSE06": 0.03, "DD-PBE0": 0.03, "r²SCAN": 0.032, "PBEsol": 0.031, "PBEsol on the mesh": 0.03}, "spin_in_its_sphere_in_HSE06": {"s": 0.002, "p": 0.019}, "isotropic_a_MHz": {"HSE06": 6.16, "DD-PBE0": 6.12, "r²SCAN": 7.12, "PBEsol": 5.6, "PBEsol on the mesh": 4.84}, "core's_part_of_a_in_HSE06_MHz": -1.36, "axial_b_MHz": {"HSE06": 1.55, "DD-PBE0": 1.56, "r²SCAN": 1.7, "PBEsol": 1.51, "PBEsol on the mesh": 1.51}, "principal_values_in_HSE06_MHz": [9.26, 4.62, 4.58], "axis_of_b_in_HSE06": "0.48 -0.33 0.82", "quadrupole_coupling_eQVzz/h_MHz": {"HSE06": 0.45, "DD-PBE0": 0.45, "r²SCAN": 0.47, "PBEsol": 0.44, "PBEsol on the mesh": 0.4}, "η_in_HSE06": 0.43}, {"nucleus": "¹⁴N", "count": 2, "place_Å": "-2.33 0.44 2.19", "from_the_nearest_atom_with_the_most_spin_Å": 1.85, "neighbours": "4 Al at 1.85 to 1.91 Å", "spin_on_each_atom": {"HSE06": 0.025, "DD-PBE0": 0.025, "r²SCAN": 0.026, "PBEsol": 0.025, "PBEsol on the mesh": 0.025}, "spin_in_its_sphere_in_HSE06": {"s": 0.002, "p": 0.016}, "isotropic_a_MHz": {"HSE06": 5.28, "DD-PBE0": 5.24, "r²SCAN": 5.91, "PBEsol": 4.63, "PBEsol on the mesh": 3.81}, "core's_part_of_a_in_HSE06_MHz": -1.16, "axial_b_MHz": {"HSE06": 1.35, "DD-PBE0": 1.35, "r²SCAN": 1.44, "PBEsol": 1.27, "PBEsol on the mesh": 1.31}, "principal_values_in_HSE06_MHz": [7.98, 3.96, 3.9], "axis_of_b_in_HSE06": "-0.49 0.34 0.80", "quadrupole_coupling_eQVzz/h_MHz": {"HSE06": 0.5, "DD-PBE0": 0.5, "r²SCAN": 0.51, "PBEsol": 0.47, "PBEsol on the mesh": 0.44}, "η_in_HSE06": 0.26}, {"nucleus": "²⁷Al", "count": 2, "place_Å": "-2.34 0.46 -4.71", "from_the_nearest_atom_with_the_most_spin_Å": 5.05, "neighbours": "4 N at 1.87 to 1.93 Å", "spin_on_each_atom": {"HSE06": 0.004, "DD-PBE0": 0.004, "r²SCAN": 0.004, "PBEsol": 0.004, "PBEsol on the mesh": 0.004}, "spin_in_its_sphere_in_HSE06": {"s": 0.001, "p": 0.001, "d": 0.001}, "isotropic_a_MHz": {"HSE06": 6.31, "DD-PBE0": 6.38, "r²SCAN": 7.14, "PBEsol": 7.31, "PBEsol on the mesh": 5.64}, "axial_b_MHz": {"HSE06": 0.78, "DD-PBE0": 0.79, "r²SCAN": 0.84, "PBEsol": 0.8, "PBEsol on the mesh": 0.82}, "principal_values_in_HSE06_MHz": [7.87, 5.61, 5.46], "axis_of_b_in_HSE06": "-0.10 0.04 0.99", "quadrupole_coupling_eQVzz/h_MHz": {"HSE06": 5.24, "DD-PBE0": 5.24, "r²SCAN": 5.11, "PBEsol": 5.06, "PBEsol on the mesh": 4.99}, "η_in_HSE06": 0.38}, {"nucleus": "²⁷Al", "count": 2, "place_Å": "0.79 -4.95 0.29", "from_the_nearest_atom_with_the_most_spin_Å": 3.02, "neighbours": "4 N at 1.88 to 1.90 Å", "spin_on_each_atom": {"HSE06": 0.002, "DD-PBE0": 0.002, "r²SCAN": 0.003, "PBEsol": 0.003, "PBEsol on the mesh": 0.002}, "spin_in_its_sphere_in_HSE06": {"s": 0.001, "p": 0.001}, "isotropic_a_MHz": {"PBEsol": 6.99, "PBEsol on the mesh": 4.47}, "axial_b_MHz": {"HSE06": 0.47, "DD-PBE0": 0.47, "r²SCAN": 0.5, "PBEsol": 0.47, "PBEsol on the mesh": 0.47}, "principal_values_in_HSE06_MHz": [6.9, 5.55, 5.45], "axis_of_b_in_HSE06": "0.05 0.93 -0.37", "quadrupole_coupling_eQVzz/h_MHz": {"HSE06": -2.22, "DD-PBE0": -2.22, "r²SCAN": -2.17, "PBEsol": -2.15, "PBEsol on the mesh": -2.1}, "η_in_HSE06": 0.78}], "agreement_between_methods": {"about": "Each is against HSE06. The overlap is 1 − Σ|s − s′|/Σ(|s| + |s′|) over all atoms, and is 1 where their spins are the same. The counts and the mean are over the shells above that have a principal value of 5 MHz or more in HSE06, and the mean is of the changes' sizes, in the principal value whose axis lies nearest to that of HSE06's largest. DD-PBE0 has nearly HSE06's share of exact exchange in this host, so their agreement is little test.", "DD-PBE0": {"overlap_of_the_atoms'_spins": 1.0, "shells_with_the_same_sign_of_a": "8 of 8", "same_strongest_shell": true, "mean_change_in_the_largest_principal_value_percent": 1}, "r²SCAN": {"overlap_of_the_atoms'_spins": 0.98, "shells_with_the_same_sign_of_a": "8 of 8", "same_strongest_shell": true, "mean_change_in_the_largest_principal_value_percent": 12}, "PBEsol": {"overlap_of_the_atoms'_spins": 0.96, "shells_with_the_same_sign_of_a": "8 of 8", "same_strongest_shell": true, "mean_change_in_the_largest_principal_value_percent": 12}}, "host_crystal": {"space_group": "P6_3mc", "primitive_cell_Å": ["3.1071 0.0000 0.0000", "-1.5536 2.6908 0.0000", "0.0000 0.0000 4.9789"], "supercell_matrix": [[-4, 0, 0], [1, -2, 2], [2, 5, 0]], "nearest_image_Å": 12.4}, "run_times": ["a rough start in PBEsol or PBEsol+U, an HSE06 relaxation, and the couplings in HSE06 and then in the three other methods, and in PBEsol on a mesh, in VASP (158 atoms): 2,516 s on 16 vCPUs (AMD EPYC)."]}